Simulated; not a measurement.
{"material": "amorphous Si₄₈B₃₀Al₁₄Sr₈ oxide", "nominal_atomic_percent": {"Al": 5.19, "B": 11.11, "O": 62.96, "Si": 17.78, "Sr": 2.96}, "how_its_cells_were_made": "The learned potential PET-MAD-S 1.6 cooled 6 melts of about 99 atoms (starting temperature 4200 to 4500 K) at 120 K/ps, with its pressure corrected to DFT's, to 45% of their starting temperature, and then to 300 K in a few ps. VASP, in r²SCAN+rVV10 without spin, then relaxed each glass's atoms and volume at 0 K. Springs kept the hot anions from pairing. So fast a quench leaves more disorder than a real glass has, and the composition may really crystallise or unmix.", "caution": "Some of these results are doubtful; see the notes after them.", "cells": 5, "density": {"method": "The volume that VASP's r²SCAN+rVV10 gave after the learned potential's quench.", "known_error": "It was 4% from the measured density (root mean square) in 45 oxide glasses and dense films.", "g_per_cm3": 2.45}, "thermal_conductivity": {"method": "Calculated by the harmonic theory of Allen and Feldman, in r²SCAN+rVV10 without spin, by our plane-wave PAW DFT code. That relaxed each cell's atoms again at its volume, to 0.003 eV/Å, and found its force constants by perturbation theory, at 500 eV and Γ. They were interpolated to 4×4×4 wavevectors, with the long-ranged forces of the Born charges. A mode's diffusivity sums its couplings to the others by the heat flux, and we gave that sum's delta function a Gaussian's standard deviation of 1.6 meV, which is four spacings of the lower half of the modes. The modes have Bose–Einstein statistics, and the structure is frozen at every temperature. Anharmonicity, the long free paths of sound waves, any electrons' heat and a film's interfaces are left out.", "known_error": "It usually reads low, and it failed its check on films. For about 55 bulk oxide glasses at room temperature, it gave a median 0.8 of the measured value, and 0.65 to 1.1 for eight in ten. About a quarter of those were measured as diffusivities, which we multiplied by our own heat capacities. For 19 oxide and nitride films the median was 0.8 too, but that range was 0.5 to 1.6, and it predicted the changes between one laboratory's films no better than assuming none. In–Zn and In–Ga–Zn oxides read 0.45 to 0.75, and no oxide of Hf or Zr could be checked. Other temperatures are nearly unchecked, and the cold values can be much lower still, as Si₃N₄'s was at 100 K.", "numerical_tests": "In tests on three to fourteen oxide cells each, other k-points, a higher cutoff or HSE06 moved the value at 300 K by under 2%. Twice the atoms moved Al₂O₃'s by 2%, and SiO₂'s by −1 ± 8%. VASP's force constants, with our own sum, agreed within 3% in two cells.", "cautions": ["Some of these results are doubtful; see the notes after them."], "at_300_k_w_per_m_k": 0.737, "its_standard_error_over_the_cells": 0.03, "by_cell_at_300_k_w_per_m_k": {"1": 0.696, "2": 0.712, "3": 0.829, "4": 0.69, "5": 0.76}, "thermal_diffusivity_at_300_k_mm2_per_s": 0.417, "by_temperature_w_per_m_k": {"100 K": 0.374, "150 K": 0.512, "200 K": 0.61, "250 K": 0.682, "300 K": 0.737, "400 K": 0.814, "500 K": 0.863, "600 K": 0.896}, "notes_on_the_results": {"cautions": ["In cell 4, some interpolated modes away from Γ are imaginary, and are left out."]}}, "minimum_thermal_conductivity": {"method": "Cahill and Pohl's formula, for comparison, with the speeds of sound from Voigt's averages of VASP's r²SCAN+rVV10 elastic constants. For those a learned potential proposed how the ions follow a strain.", "known_error": "For about 75 oxides and nitrides, the value at 300 K was a median 1.0 times the measured one, and 0.7 to 1.6 for eight in ten. Such cells' Young's moduli average about a fifth under the measured ones, so the speeds are probably a tenth low.", "longitudinal_and_transverse_speeds_km_per_s": [5.22, 3.08], "at_300_k_w_per_m_k": 0.98, "at_high_temperature_w_per_m_k": 1.1}, "thermodynamics": {"method": "Our harmonic sums over the same r²SCAN+rVV10 modes of our DFT code, at constant volume.", "known_error": "They weren't checked against measurements. They leave out anharmonicity, expansion, the glass transition and the configurational entropy.", "heat_capacity_j_per_g_k": {"100 K": 0.275, "150 K": 0.415, "200 K": 0.535, "250 K": 0.636, "300 K": 0.722, "400 K": 0.856, "500 K": 0.949, "600 K": 1.01}, "vibrational_entropy_at_300_k_j_per_k_and_mole_of_atoms": 14.7, "zero_point_energy_mev_per_atom": 107.0}, "vibrations": {"method": "Our sums over the same harmonic r²SCAN+rVV10 modes and Allen–Feldman diffusivities of our DFT code, with the cells pooled. A participation ratio is 1 where all atoms share a mode's energy equally.", "known_error": "They weren't checked against measurements. In four cells of various glasses, VASP's wavenumbers agreed within about 5 cm⁻¹ (root mean square). So small a cell describes the lowest band poorly, and overstates a localised mode's participation ratio.", "columns": ["per cent of the modes", "their mean diffusivity in mm²/s", "per cent of the conductivity at 300 K", "their mean participation ratio at Γ", "per cent of the infrared intensity at Γ, by the Born charges of every cell"], "by_wavenumber_per_cm": {"0 to 100": [7.2, 0.699, 20.4, 0.31, 0.3], "100 to 200": [12.5, 0.543, 26.6, 0.4, 0.9], "200 to 300": [11.3, 0.465, 19.1, 0.43, 1.3], "300 to 400": [10.9, 0.389, 13.8, 0.43, 3.3], "400 to 500": [9.7, 0.31, 8.5, 0.42, 6.4], "500 to 600": [6.4, 0.227, 3.5, 0.33, 4.1], "600 to 700": [7.4, 0.224, 3.2, 0.28, 4.2], "700 to 800": [6.7, 0.226, 2.4, 0.28, 5.8], "800 to 900": [4.5, 0.113, 0.6, 0.19, 5.9], "900 to 1000": [4.5, 0.094, 0.4, 0.13, 9.2], "1000 to 1100": [6.6, 0.173, 0.8, 0.17, 21.2], "1100 to 1200": [4.9, 0.199, 0.5, 0.14, 11.2], "1200 to 1300": [2.1, 0.123, 0.1, 0.07, 6.4], "1300 to 1400": [2.1, 0.158, 0.1, 0.07, 8.5], "1400 to 1500": [2.3, 0.176, 0.1, 0.06, 8.0], "1500 to 1600": [0.7, 0.13, 0.0, 0.03, 2.7], "1600 to 1700": [0.1, 0.031, 0.0, 0.02, 0.2], "2000 to 2100": [0.1, 0.016, 0.0, 0.02, 0.4]}}, "dielectric_response": {"method": "Perturbation theory in r²SCAN+rVV10 by our DFT code, on a shifted 2×2×2 mesh, with the ions' part from the harmonic modes at Γ. One soft mode can dominate that part in a cell, so these are medians over every cell.", "known_error": "These weren't themselves checked against measurements. In 356 oxide cells both constants were a median 2% above those of a method in VASP, whose static constant erred by about 25% against measured oxides. That one was 1.6 to 1.8 times too high for five of nine films with much La or Zr, and only 0.4 to 0.6 of the four highest measured constants, those of Nb₂O₅, SrTa₂O₆, LaLuO₃ and a bismuth borate.", "electronic_dielectric_constant": 2.31, "static_dielectric_constant": 4.88, "mean_born_charges_e": {"Al": 2.68, "B": 2.2, "O": -1.61, "Si": 3.18, "Sr": 2.39}}, "notes_on_the_results": {"caution": ["In these cells, as last relaxed in r²SCAN+rVV10 by our DFT code, boron has only two neighbours within 2 Å at 1 of 55 sites. The learned potential's fast quench often leaves such atoms, which a real glass needn't have. In r²SCAN+rVV10, cells with them typically have a harmonic mode at 1,800 to 2,100 cm⁻¹, which cells without them lack."], "remarks": ["One melt gave no relaxation. The relaxation stalled."]}, "run_times": ["r²SCAN+rVV10 relaxation, perturbation theory with a field and Allen–Feldman sums in our DFT code, 5 runs (97 to 100 atoms): 371 to 444 s each on 16 vCPUs (AMD EPYC)."]}